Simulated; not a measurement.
{"formula": "TlCuScSe3", "space_group": "P2_1/m", "property": "plasma frequency and Fermi velocity", "method": {"name": "r²SCAN+rVV10", "program": "The DFT code and BoltzTraP2 26.3.1", "known_error": "In our tests on 28 metals, its plasma frequencies missed the measured ones by 13% in the median and were mostly too high, most of all in the magnets Fe and FeSn, at 1.7 and 2.6 times the measured."}, "notes": ["BoltzTraP2 interpolated the bands from 533 irreducible k-points. The sums over the Fermi surface are at 300 K, without spin–orbit coupling. The plasma frequency is Drude's, unscreened. All electrons are taken to have one mean free path λ, which isn't calculated. Correlations that make electrons heavier are left out."], "values": {"plasma_frequency_eV": 2.09, "rms_fermi_velocity_1e5_m_per_s": 3.02, "resistivity_times_mean_free_path_1e-16_ohm_m2": 36.2, "lowest_plasma_frequency_eV": 1.21, "highest_plasma_frequency_eV": 2.81, "resistivity_times_mean_free_path_along_best_axis_1e-16_ohm_m2": 20.1, "resistivity_times_mean_free_path_along_worst_axis_1e-16_ohm_m2": 110}, "structure": {"cell": {"a": 8.696, "b": 3.844, "c": 9.274, "beta": 110.35}, "sites": [["Tl", "2e", 0.2084, 0.25, 0.2334], ["Cu", "2e", 0.0804, 0.25, 0.593], ["Sc", "2e", 0.6752, 0.25, 0.1486], ["Se", "2e", 0.1134, 0.25, 0.8635], ["Se", "2e", 0.5381, 0.25, 0.8407], ["Se", "2e", 0.7837, 0.25, 0.4652]], "relaxed_in": "r²SCAN+rVV10", "starting_structure": "a calculated one from the Alexandria database"}, "ground_state": {"method": "r²SCAN+rVV10", "program": "dft", "energy_above_hull_meV_per_atom": 33, "magnetic_order": "none"}, "notes_on_the_results": {"notes": ["The plasma frequency is 2.81 eV along b, 1.92 at 8° from [101] and 1.21 at 12° from [10−1], with a root mean square of 2.09. On their own k-mesh, these sums have 0.44 states per eV and atom at the Fermi level.", "The resistivity times λ is 20.1 × 10⁻¹⁶ Ω m² along b, 41.3 at 4° from [101] and 110 at 8° from [10−1], with a harmonic mean of 36.2."]}, "run_times": {"this_property": ["r²SCAN+rVV10 single point with band energies, 5 runs (12 atoms, 168 k-points): from 9 s (bands at 74 k-points) to 32 s (bands at 320 k-points) on 16 vCPUs, summing to 1.7 min.", "BoltzTraP2, band interpolation and Boltzmann transport, 3 runs (12 atoms): from 2 s (7 bands, 198 irreducible k-points) to 5 s (8 bands, 533 irreducible k-points) on 4 vCPUs (Intel Xeon), summing to 10 s.", "Together these used 28 vCPU-minutes."]}}